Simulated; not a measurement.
{"formula": "Zr5Zn3", "space_group": "P4/mmm", "property": "Bader charges", "method": {"name": "r²SCAN, with Bader's analysis of the density", "program": "our DFT code", "known_error": "In our tests on over 100 crystals, our DFT code's and VASP's mean charges of an element differed by 0.01 e in the median, and by about 0.3 e at most, in perchlorates, where our DFT code's match a calculation with all the electrons."}, "notes": ["A Bader charge is not an oxidation state: in a salt it's usually smaller, and in an alloy it also counts how the atoms share the space.", "Our own script averages the atoms' charges, and gives any maximum of the density on a bond between two like atoms of a non-metal or metalloid to those atoms.", "Electrons between the atoms, as in an electride, count as an atom's unless the density has a maximum there."], "caution": "Some of these results are doubtful; see the notes after them.", "structure": {"cell": {"a": 3.295, "c": 14.65}, "sites": [["Zr", "1a", 0, 0, 0], ["Zr", "2g", 0, 0, 0.2358], ["Zr", "2h", 0.5, 0.5, 0.3796], ["Zn", "1b", 0, 0, 0.5], ["Zn", "2h", 0.5, 0.5, 0.116]], "relaxed_in": "r²SCAN", "starting_structure": "a calculated one from the Alexandria database"}, "values": {"mean_charges_e": {"Zr": null, "Zn": -1.16}, "mean_basin_volumes_Å3": {"Zr": 18.6, "Zn": 21.0}, "electrons_outside_the_atoms_per_formula_unit": null}, "ground_state": {"method": "r²SCAN", "program": "our DFT code", "energy_above_hull_meV_per_atom": 13, "magnetic_order": "none"}, "notes_on_the_results": {"notes": ["The density has maxima away from the nuclei, whose 0.58 electrons per formula unit belong to no atom.", "Some are so faint that a small change of the density could remove them. Zr has +0.81 e with them and about +0.70 without, so its charge is not settled."]}, "run_times": {"this_property": ["Our DFT code, r²SCAN single point with Bader charges (8 atoms, 576 k-points): 33 s on 4 vCPUs (AMD EPYC)."]}}